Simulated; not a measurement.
{"formula": "RbSrUCl6", "space_group": "P-31c", "property": "effective masses", "method": {"name": "r²SCAN+U without spin–orbit coupling or phonons, as the bare bands' conductivity masses, averaged over each edge's carriers at 300 K", "program": "The DFT code and BoltzTraP2 26.3.1"}, "notes": ["A carrier's mass is the harmonic mean over directions.", "The distance to the next band is the least at one k-point, among the states within 0.1 eV of the edge.", "A density-of-states mass is that of one band with both spins which would hold as many carriers.", "The moments are held in their order, which a real crystal may have lost at 300 K. Another order, even of nearly the same energy, can halve or double a heavy mass.", "Values are capped at 50 mₑ. A heavier mass is only rough, and the interpolation's noise can make it far too light.", "These masses can depend strongly on the U, and with the same U two codes differed by a quarter in one of our tests. Real carriers in such a crystal may hop as small polarons, which are left out.", "In reality an actinide's 5f bands are much changed by spin–orbit coupling and by correlation, which are left out, so the figures for any edge that is made of them are only a rough guide.", "The remaining notes are on the crystal's structure and ground state.", "The ground state's moments on uranium are the spins alone, without the orbital moments that spin–orbit coupling brings. The real moments on uranium, and their order, may be quite different, or they may vanish.", "In our tests on UO₂, CeO₂ and CeF₃, the gap in r²SCAN+U was about 1 to 3 eV too narrow (against the measured gaps in Chen and Kaltsoyannis, J. Phys. Chem. C 126, 11426, 2022; Lukens et al., Chemical Science, 2023; and Itoh et al., Journal of Luminescence, 2009).", "With spin–orbit coupling a gap in r²SCAN+U is usually too narrow, so it needn't be nearer the real one than the gap without.", "r²SCAN+U can choose the wrong magnetic order, or give one to a crystal that really has none."], "caution": "Some of these results are doubtful; see the notes after them.", "structure": {"cell": {"a": 7.511, "c": 13.534}, "sites": [["Rb", "2b", 0, 0, 0], ["Sr", "2c", "1/3", "2/3", 0.25], ["U", "2d", "2/3", "1/3", 0.25], ["Cl", "12i", 0.0119, 0.3748, 0.6358]], "relaxed_in": "r²SCAN+U (U = 1 eV on uranium)", "starting_structure": "a calculated one from the Alexandria database"}, "values": {"electron_mass_mₑ": 23, "electron_masses_by_direction_mₑ": {"in the ab plane": 17, "along c": "over 50"}, "electron_density_of_states_mass_mₑ": 10, "effective_density_of_conduction_states_at_300_K_per_cm3": 8.4e+20, "conduction_bottom_at": "M", "distance_to_the_next_conduction_band_of_its_spin_eV": 0.0, "distance_to_the_conduction_bottom_of_the_other_spin_eV": 0.32, "hole_mass_mₑ": "over 50", "hole_masses_by_direction_mₑ": {"in the ab plane": "over 50", "along c": "over 50"}, "hole_density_of_states_mass_mₑ": 39, "effective_density_of_valence_states_at_300_K_per_cm3": 6.1e+21, "valence_top_at": "M", "distance_to_the_next_valence_band_of_its_spin_eV": 0.0, "distance_to_the_valence_top_of_the_other_spin_eV": "over 3"}, "ground_state": {"method": "r²SCAN+U", "program": "dft", "energy_above_hull_meV_per_atom": 51, "magnetic_order": "ferromagnetic", "kind_of_order_is_decided_in_this_method": false}, "notes_on_the_results": {"notes": ["Electrons, whose edge lies at M: 16.9 mₑ in the ab plane and 75 along c, with a harmonic mean of 22.8. Their density-of-states mass, that of one band with both spins which would hold as many carriers as all their valleys do, is 10.4 mₑ. At the edge's own wavevector, the next band of its spin lies 0.03 eV higher. Among the states within 0.1 eV of the edge, that vertical distance falls to zero. The other spin's edge lies about 0.32 eV higher.", "Holes, whose edge lies at M: 660 mₑ in the ab plane and 1300 along c, with a harmonic mean of 780. Their density-of-states mass, that of one band with both spins which would hold as many carriers as all their valleys do, is 38.9 mₑ. Two bands of one spin meet at the edge, to within 5 meV. The other spin's edge lies about 3.37 eV lower.", "HSE06 puts the conduction bottom at Γ, so the electrons' masses may differ from these.", "HSE06 puts the valence top at Γ, so the holes' masses may differ from these.", "A check of the slopes at some points suggests that the interpolation makes the holes about 10% too heavy.", "The remaining notes are on the crystal's structure and ground state.", "The magnetic order is undecided, since the lowest states are too close to rank with confidence. The spins lie 7.5 Å or more apart and hardly couple, so they would be paramagnetic at all but the lowest temperatures."], "on_the_method": {"known_error": "We have no test on magnets or on bands as narrow as its electrons' and holes', whose masses depend strongly on the functional and the U, and whose real carriers often hop as small polarons."}}, "run_times": {"this_property": ["r²SCAN+U single point with band energies, 6 runs (18 atoms, 75 k-points, spin-polarised): from 21 s (bands at 17 k-points) to 5.2 min (bands at 320 k-points) on 16 vCPUs, summing to 13 min.", "BoltzTraP2, band interpolation and Boltzmann transport (18 atoms, 19 bands, 47 irreducible k-points): 3 s on 4 vCPUs (AMD EPYC).", "Together these used 3.4 vCPU-hours."]}}